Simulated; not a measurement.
{"formula": "BaCuSF", "space_group": "P4/nmm", "property": "each d shell's own U and V, and the gap and moments with them", "method": {"name": "linear response for U and V, starting from the crystal as relaxed in r²SCAN", "program": "dft", "settings": {"element": "Cu"}, "run_in": "PBEsol+U+V", "as_run": ["Linear response in the DFT code, in PBEsol, gives this crystal no U. Cu has a full d shell, with every orbital at least 97% filled, and a full shell barely responds to a shift of its levels, so that a U from it would mean nothing."], "in_general": "U, the repulsion within a d shell, and V, that with the ligands' p shells, come from their occupations' response to shifted levels, self-consistently in PBEsol, on the ground state's structure and magnetic order. A U belongs to its functional and orbitals, here the 2+ ions'. Gaps missed measured ones by 0.7 eV on average. A 3d oxide's valence top can be falsely O p, as in LiCoO₂. The DFT code calculates the states, their responses and each U and V. Our own scripts take means, gaps and orbitals' shares from its outputs, and the middle of any V that it gives only as a range."}, "structure": {"origin_choice": 2, "cell": {"a": 4.092, "c": 9.071}, "sites": [["Ba", "2c", 0.25, 0.25, 0.3209], ["Cu", "2a", 0.75, 0.25, 0], ["S", "2c", 0.25, 0.25, 0.8568], ["F", "2b", 0.75, 0.25, 0.5]], "relaxed_in": "r²SCAN", "starting_structure": "a calculated one from the Materials Project"}, "values": {"mean_U_by_linear_response_in_eV": null, "mean_V_to_the_ligands_by_linear_response_in_eV": null, "band_gap_by_PBEsol+U+V_in_eV": null, "largest_moment_of_an_atom_by_PBEsol+U+V_in_μB": null, "d_share_of_the_valence-band_top_by_PBEsol+U+V_in_%": null}, "notes_on_the_results": {"notes": ["Linear response in the DFT code, in PBEsol, gives this crystal no U. Cu has a full d shell, with every orbital at least 97% filled, and a full shell barely responds to a shift of its levels, so that a U from it would mean nothing."]}, "run_times": {"this_calculation": ["PBEsol+U+V ground state (8 atoms, 18 k-points): 3 s on 4 vCPUs (AMD EPYC)."]}}